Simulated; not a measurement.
{"formula": "PdCl2", "space_group": "Pnnm", "property": "Bader charges", "method": {"name": "r²SCAN+rVV10, with Bader's analysis of the density", "program": "our DFT code", "known_error": "In our tests on over 100 crystals, our DFT code's and VASP's mean charges of an element differed by 0.01 e in the median, and by about 0.3 e at most, in perchlorates, where our DFT code's match a calculation with all the electrons."}, "notes": ["A Bader charge is not an oxidation state: in a salt it's usually smaller, and in an alloy it also counts how the atoms share the space.", "Our own script averages the atoms' charges, and gives any maximum of the density on a bond between two like atoms of a non-metal or metalloid to those atoms.", "The remaining notes are on the crystal's structure and ground state.", "A real form can lie above another if it is made at high pressure or temperature. DFT can also misrank two forms, as r²SCAN puts rutile above anatase, and hcp Co above bcc."], "caution": "The crystal's structure or ground state is in some doubt; see the notes after the results.", "structure": {"cell": {"a": 3.675, "b": 10.851, "c": 3.374}, "sites": [["Pd", "2a", 0, 0, 0], ["Cl", "4g", 0.3325, 0.3654, 0]], "relaxed_in": "r²SCAN+rVV10", "starting_structure": "a measured one from the Crystallography Open Database"}, "values": {"mean_charges_e": {"Pd": 0.69, "Cl": -0.35}, "mean_basin_volumes_Å3": {"Pd": 18.4, "Cl": 24.5}}, "ground_state": {"method": "r²SCAN+rVV10", "program": "our DFT code", "energy_above_hull_meV_per_atom": 36, "magnetic_order": "none"}, "notes_on_the_results": {"notes": ["The remaining notes are on the crystal's structure and ground state.", "The crystal lies 36 meV per atom above another structure of this formula, one from the Materials Project in space group P2_1/c.", "In our tests on compounds of Rh, Ir, Pd, Pt or Au with oxygen or a halogen, so narrow a gap in r²SCAN+rVV10 was typically 45 to 65% narrower than HSE06's, which may itself be too wide."]}, "run_times": {"this_property": ["Our DFT code, r²SCAN+rVV10 single point with Bader charges (6 atoms, 300 k-points): 12 s on 4 vCPUs (Intel Xeon)."]}}